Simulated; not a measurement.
{"formula": "Ba8P5", "space_group": "C2/m", "property": "Bader charges", "method": {"name": "r²SCAN+rVV10, with Bader's analysis of the density", "program": "our DFT code", "known_error": "In our tests on over 100 crystals, our DFT code's and VASP's mean charges of an element differed by 0.01 e in the median, and by about 0.3 e at most, in perchlorates, where our DFT code's match a calculation with all the electrons."}, "notes": ["Sites are numbered by element in the order of the structure's list, and are given only where an element's atoms differ by 0.05 e or more.", "A Bader charge is not an oxidation state: in a salt it's usually smaller, and in an alloy it also counts how the atoms share the space.", "Our own script averages the atoms' charges, and gives any maximum of the density on a bond between two like atoms of a non-metal or metalloid to those atoms.", "Electrons between the atoms, as in an electride, count as an atom's unless the density has a maximum there."], "caution": "The crystal's structure or ground state is in some doubt; see the notes after the results.", "structure": {"cell": {"a": 15.108, "b": 9.333, "c": 10.715, "beta": 131.1}, "sites": [["Ba", "4i", 0.004, 0, 0.6996], ["Ba", "4i", 0.4637, 0, 0.6657], ["Ba", "8j", 0.2224, 0.2186, 0.1684], ["P", "2a", 0, 0, 0], ["P", "4h", 0, 0.2631, 0.5], ["P", "4i", 0.2856, 0, -0.0006]], "relaxed_in": "r²SCAN+rVV10", "starting_structure": "a calculated one from the Alexandria database"}, "values": {"mean_charges_e": {"Ba": 1.21, "P": -1.93}, "charges_of_unlike_sites_e": {"Ba1": 1.26, "Ba2": 1.06, "Ba3": 1.26, "P1": -2.0, "P2": -1.96, "P3": -1.87}, "mean_basin_volumes_Å3": {"Ba": 39.7, "P": 50.3}}, "ground_state": {"method": "r²SCAN+rVV10", "program": "our DFT code", "energy_above_hull_meV_per_atom": 98, "magnetic_order": "ferromagnetic", "kind_of_order_is_decided_in_this_method": false}, "notes_on_the_results": {"notes": ["The remaining notes are on the crystal's structure and ground state.", "The magnetic order is undecided, since a rougher run with opposed spins, which are slight within the atomic spheres, ended near or below parallel spins and wasn't followed up. DFT often gives a metal weak moments that the real one lacks, so this one's may not be real."]}, "run_times": {"this_property": ["Our DFT code, r²SCAN+rVV10 single point with Bader charges (13 atoms, 180 k-points, spin-polarised): 74 s on 16 vCPUs (AMD EPYC)."]}}